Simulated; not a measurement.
{"formula": "FeIF3", "space_group": "P2_1/c", "property": "altermagnetism and spin splitting", "method": {"name": "r²SCAN+U (U = 2.5 eV on Fe)", "program": "dft", "known_error": "Its classing of a given order agreed with a second analysis for all 137 antiferromagnets in our tests, so it is as sure as the calculated order and structure."}, "notes": ["The values leave out spin–orbit coupling.", "The remaining notes are on the crystal's structure and ground state.", "In our tests on five chlorides and bromides, the gap in r²SCAN with a U was up to 1.5 eV too narrow. We have tested no fluoride, whose gap may be several eV too narrow.", "r²SCAN+U can choose the wrong magnetic order, or give one to a crystal that really has none."], "structure": {"cell": {"a": 8.414, "b": 5.697, "c": 11.135, "beta": 126.17}, "sites": [["Fe", "4e", 0.0319, 0.0118, 0.1504], ["I", "4e", 0.4286, 0.0181, 0.0811], ["F", "4e", 0.0085, 0.7141, 0.508], ["F", "4e", 0.0117, 0.7337, 0.7591], ["F", "4e", 0.297, 0.029, 0.2611]], "relaxed_in": "r²SCAN+U (U = 2.5 eV on Fe)", "starting_structure": "a calculated one from the Alexandria database"}, "values": {"is_altermagnet": false, "largest_spin_moment_within_a_sphere_μB": 3.88, "best_other_order_less_best_altermagnet_meV_per_magnetic_atom": -5.8}, "ground_state": {"method": "r²SCAN+U", "program": "dft", "energy_above_hull_meV_per_atom": 173, "magnetic_order": "antiferromagnetic"}, "notes_on_the_results": {"notes": ["In the calculated order, spins are opposed in all of the Fe–Fe pairs at 3.07 Å and in all at 3.84 Å. The real crystal's pattern can be another.", "It isn't an altermagnet, since an inversion takes one spin's atoms to the other's, which makes the two spins' bands the same at every k-point. Of the orders that were searched, the best altermagnet lies 5.8 meV per Fe higher. That compares the best order of each sort on the structure and k-points of the search's rougher runs, and so leaves out what each gains by relaxing."]}}